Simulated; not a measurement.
{"formula": "Zn5Se4S", "space_group": "R3m", "property": "pair of antisites", "of": {"defect": "S and Se on each other's sites", "charge": 0}, "method": {"name": "r²SCAN supercell, relaxed in a fixed cell", "program": "dft", "known_error": "It wasn't checked against measurement; in seven tests a larger cell changed it by up to 0.34 eV, and may change it by more where the two atoms aren't neighbours or leave their sites."}, "notes": ["Two nearby atoms of unlike elements, from among S and Se, were exchanged in a supercell of 70 atoms that repeats every 10.5 Å, and all atoms were relaxed in the fixed cell.", "Only the neutral defect was calculated, though in a crystal with a gap a charged one may cost less.", "An element's sites are numbered in the order in which the structure lists them.", "The remaining notes are on the crystal's structure and ground state.", "The gap in r²SCAN is typically 20 to 30% too narrow, by our tests."], "values": {"energy_to_exchange_two_nearby_atoms_eV": -0.07}, "structure": {"cell": {"a": 3.967, "c": 48.601}, "sites": [["Zn", "3a", 0, 0, 0], ["Zn", "3a", 0, 0, 0.1978], ["Zn", "3a", 0, 0, 0.3956], ["Zn", "3a", 0, 0, 0.5988], ["Zn", "3a", 0, 0, 0.7968], ["Se", "3a", 0, 0, 0.1474], ["Se", "3a", 0, 0, 0.5484], ["Se", "3a", 0, 0, 0.7464], ["Se", "3a", 0, 0, 0.9494], ["S", "3a", 0, 0, 0.3476]], "relaxed_in": "r²SCAN", "starting_structure": "a calculated one from the Materials Project"}, "ground_state": {"method": "r²SCAN", "program": "dft", "energy_above_hull_meV_per_atom": 8, "magnetic_order": "none"}, "notes_on_the_results": {"notes": ["The cheapest pair is S–Se4 (3.90 Å), whose exchange takes −0.07 eV. Since that is below zero, the crystal is lower with some atoms exchanged than in this order.", "The mean distance to the atoms that were nearest to each site goes from 2.38 to 2.47 Å with Se on S's site and from 2.44 to 2.35 Å with S on Se4's site.", "The crystal's gap in r²SCAN is 1.89 eV, and the swap leaves no level deep in it, and no free electrons or holes.", "A learned potential (PET-OMat) gave DFT its first guesses, and found no other low minimum by pushing the atoms around this pair, leaving aside any in which it goes back. Also relaxed: S–Se3 (3.92 Å), at the same energy; S–Se1 (6.86 Å), 0.01 eV higher; S–Se2 (6.83 Å), 0.01 eV higher. The relaxation kept any symmetry that the pair has, which may be all that stops its atoms from going back."]}, "run_times": {"this_property": ["The learned potential PET-OMat, relaxations of a supercell with an antisite pair (70 atoms, 4 defect positions): 20 s on 16 vCPUs (Intel Xeon).", "r²SCAN relaxation in a fixed cell, 5 runs (70 atoms, 4 k-points): from 85 s (3 steps) to 3.2 min (4 steps) on 16 vCPUs, summing to 11 min.", "r²SCAN single point, 12 runs (70 atoms): from 67 s (12 k-points) to 4.3 min (4 k-points, spin-polarised) on 16 vCPUs, summing to 24 min.", "r²SCAN single point, 2 runs (10 atoms): 18 s (28 k-points) and 40 s (84 k-points) on 4 vCPUs (AMD EPYC).", "Together these used 9.5 vCPU-hours.", "Its runs, timed or not, include those on the perfect crystal."]}}